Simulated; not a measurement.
{"title": "Dissociative adsorption, on bare α-Al₂O₃(0001): ZnEt₂ dissociates at its bond to Et", "sort": "dissociative adsorption", "process": "Steps of this sort occur in chemical vapour and atomic layer deposition. These molecules and this surface are one of many combinations that were calculated for comparison, and need not be a working process.", "equation": "ZnEt₂ → ZnEt* + Et*", "notation": "A star marks what is bound to the surface. Et is ethyl.", "surface": "bare α-Al₂O₃(0001)", "molecules": ["ZnEt₂, diethylzinc (DEZ)"], "series": [{"series": "on several surfaces: ZnEt₂ dissociates at its bond to Et", "what_changes": "the surface", "here": "bare α-Al₂O₃(0001)"}, {"series": "on bare α-Al₂O₃(0001): ZnEt₂ loses one Et after another, the first as it arrives from the gas", "what_changes": "the number of ligands already lost", "here": 0}], "method": {"slab": "The slab was cut from the bulk crystal, with 4 Al–O₃–Al layers, of which the lowest is held. Its back is bare and relaxed. The cell has r²SCAN+rVV10's own lattice constants. For this record DFT relaxed all but the 35 held atoms of the slab's 140 (Al₅₆O₈₄), in a periodic cell of 12.58 by 12.58 Å at 120° (1.37 nm²) that is 25 Å high. Any DFT that went into making the slab beforehand, as for its lattice constants, was done in our DFT code, another plane-wave PAW code.", "dft": "Plane-wave PAW DFT in VASP 6.6.1, with a cutoff of 500 eV, the Γ point alone, Gaussian smearing of 0.01 eV and a dipole correction. Each gas is one molecule in a box, at the same cutoff. The PAW datasets are VASP's Al, C_GW_new, H_GW, O_GW_new and Zn_GW, whose projectors are applied in real space on slabs. Structures were converged on r²SCAN+rVV10's own forces, to 0.03 eV/Å unless a doubt says otherwise, by our optimiser, in which a learned potential only chooses the next point. Each energy is then a single point from a fresh start, with its total moment held at a whole number. Where a closed shell on a slab had orbitals that polarise easily, or a narrow gap, a start with opposed moments was tried too, and a triplet if that won, if the gap was narrow or, in r²SCAN+rVV10, if one atom had filled and empty levels close together. A molecule with a small gap was tried at other total moments. Other methods began from r²SCAN+rVV10's moments, and on a slab kept an open shell's total. The lowest state is given, and that search can miss a lower one. The values in HSE06-D3(BJ), rev-vdW-DF2 and RPBE are such single points on r²SCAN+rVV10's structures, and not those methods' own minima or saddles. RPBE has no dispersion term, so can put a state that dispersion binds, as it does a large adsorbed molecule, far too high. Short launches in RPBE start each run, seed its spins, and print the charges of r²SCAN+rVV10's orbitals, which they then hold still. Their energies and forces, of which VASP can warn, aren't used.", "search": "Paths were searched with the potential PET-MAD (PET-MAD-S 1.6, learned from r²SCAN without spin), with D3(BJ) added. From 6 choices of reacting atoms it relaxed 224 poses with the bonds half made, tried to climb from 44 of them to saddles, and drove the bonds from 20 other starts, and found 16 paths, repeats included. The choices were of these sorts: with the molecule's Zn brought to an O atom bonded to three Al, and its C to an Al atom bonded to three O, across the bond between those; with the molecule's Zn brought to an O atom bonded to three Al, and its C to an Al atom bonded to three O. A second learned potential made 179 further searches for saddles and relaxed 200 poses of the adsorbed gas. 3 of the lowest paths were then tried in DFT. The record gives one that runs downhill from the gas if there is one, and otherwise the lowest, preferring those without side reactions. A lower path, or another reaction altogether, may exist. Any barrier between the gas and the path's start wasn't searched for in DFT."}, "known_errors": ["This sort of step missed our check against measurements. Against 2 measured activation energies of water's and methanol's sticking on Si(001), with zero-point terms added, r²SCAN+rVV10 was off by 0.45 eV on average (123% of their mean size), and too low in each. On the same structures the error was 0.27 eV (74%) in HSE06-D3(BJ), 0.33 eV (92%) in rev-vdW-DF2, 0.15 eV (40%) in RPBE. An apparent activation energy of sticking is only a rough measure of the saddle's energy from the gas. No precursor was checked. These checks, and any counts of repeated searches, are from calculations in our DFT code, another code. On our DFT code's structures for 81 cases, VASP's barriers and energies differed from that code's by a mean 0.016 eV in r²SCAN+rVV10 (1.4% of their mean size), by 0.009 eV or less in HSE06-D3(BJ) and RPBE (under 1%), and by 0.031 eV in rev-vdW-DF2 (3%). In the 38 quickest of 64 cases that were repeated whole, r²SCAN+rVV10's values differed by a median 0.013 eV (1%). But three of those searches ended with another path or site, and had values up to fourfold, or 1.5 eV, apart.", "In 97 random steps of this kind, searched with one potential, a second search with twice the tries found a path more than 0.1 eV lower, or one with no barrier, in 16, where barriers averaged 0.9 eV. Three slower ones hadn't ended, and neither search can find a mechanism that wasn't among its routes.", "In our DFT code, a finer k-mesh moved barriers and reaction energies by under 0.01 eV on average (under 1%), and by 0.17 eV at most.", "Energies are electronic ones, extrapolated to no smearing, with no zero-point, thermal or entropy terms and no spin–orbit coupling. They hold for this slab and coverage, and the slab's size wasn't varied for this case."], "doubts": ["Some of these results are doubtful; see the notes after them."], "reacting_bonds": {"site_and_mechanism": "with the molecule's Zn brought to an O atom bonded to three Al, and its C to an Al atom bonded to three O, across the bond between those", "bonds_to_form": ["Zn141–O125", "C143–Al138"], "bonds_to_break": ["Zn141–C143"], "bonds_free_to_break_or_stay": ["O125–Al138"]}, "outcome": "No saddle was found, and the barrier is unknown. The atoms were dragged into the product's bonding, and fell out of it when they were let go.", "values": [{"quantity": "barrier", "definition": "No saddle was found, in r²SCAN+rVV10. The other methods didn't test that.", "eV": null}, {"quantity": "reaction energy to the lowest product found", "definition": "The same equation's energy, to the lowest product of a separate search over sites and conformers, which a learned potential proposed and DFT relaxed. No path to that product was calculated. This case's series take this value. Its route or site, before it relaxed: with the molecule's Zn brought to an O atom bonded to three Al, and its C to an Al atom bonded to three O. In it O125 is bonded to Al138, Al111, Zn141 and Al104; Al139 is bonded to O126, O130, O118 and C143; Zn141 is bonded to C150, O125, O118 and O132; C143 is bonded to H148, H147, C142 and Al139.", "eV": {"r²SCAN+rVV10": -2.66, "HSE06-D3(BJ)": -2.76, "rev-vdW-DF2": -2.22, "RPBE": -0.91}, "agreement": "The slab's 3 methods with dispersion agree on the sign, and span 0.54 eV, or 20% of r²SCAN+rVV10's value. RPBE, without dispersion, has the same sign as r²SCAN+rVV10."}], "notes": ["HSE06-D3(BJ)'s exact exchange is on VASP's coarser grid (PRECFOCK = Fast). "], "states": {"about": "All of these are r²SCAN+rVV10's, unless a key names another method. An atom's number is its place in the cell, and a bonded neighbour is any atom within about 1.3 times the sum of the covalent radii, which at a saddle can be a mere contact. Energies count from the surface before the step, with any arriving gas far away. A slab's gap and edges are those of the whole thin slab at its k-points, surface states and underside included, so they aren't the material's own. Where a molecule has no bound empty level, its LUMO is a state of its box. The dipole is the whole cell's, and is positive where its positive end is on top. Bader's charges are from VASP's smooth valence density, in basins that critic2 found, and in tests lay up to 0.23 e from those of our DFT code (about 6% of Si's, and 10% of H's). ", "in_order": [{"state": "the surface before the step", "is": "a minimum", "lengths_Å": {"O125–Al138": 1.69}, "bonded_neighbours_Å": {"O125": "Al138 1.69, Al111 1.80, Al104 1.89", "Al138": "O129 1.69, O117 1.69, O125 1.69, Al75 3.17"}, "bader_charges_e": {"O125": -1.64, "Al138": 2.45}, "gap_eV": {"r²SCAN+rVV10": 5.36, "HSE06-D3(BJ)": 6.16}, "band_edges_from_the_vacuum_eV": {"r²SCAN+rVV10": {"highest_filled": -6.7, "lowest_empty": -1.34}, "HSE06-D3(BJ)": {"highest_filled": -7.44, "lowest_empty": -1.28}}, "dipole_e_Å": -0.02}, {"state": "the arriving gas", "is": "a molecule of ZnC₄H₁₀", "lengths_Å": {"Zn141–C143": 1.93}, "bonded_neighbours_Å": {"Zn141": "C143 1.93, C150 1.93", "C143": "H147 1.10, H148 1.10, C142 1.53, Zn141 1.93"}, "bader_charges_e": {"Zn141": 0.74, "C143": -0.27}, "homo_lumo_gap_eV": {"r²SCAN+rVV10": 5.14, "HSE06-D3(BJ)": 5.56}}, {"state": "the path's start", "is": "a minimum", "energy_eV": -2.46, "lengths_Å": {"Zn141–O125": 4.49, "C143–Al138": 1.96, "Zn141–C143": 5.58, "O125–Al138": 1.78}, "bonded_neighbours_Å": {"O125": "Al111 1.75, Al138 1.78, Al104 1.84", "Al138": "O117 1.78, O129 1.78, O125 1.78, C143 1.96", "Zn141": "C150 1.94, O123 1.95, O116 2.11, O130 2.18", "C143": "H148 1.10, H147 1.10, C142 1.54, Al138 1.96"}, "bader_charges_e": {"O125": -1.65, "Al138": 2.43, "Zn141": 1.06, "C143": -0.55, "sum over the atoms from the gas": -0.07}, "gap_eV": {"r²SCAN+rVV10": 3.62, "HSE06-D3(BJ)": 4.34}, "dipole_e_Å": -0.42, "other_bonds_since_the_reactants": "O80–Al136, O81–Al137, O87–Al136, O95–Al136, O96–Al137, O116–Zn141, O123–Zn141, O130–Zn141 and 2 more formed"}, {"state": "the path's end", "is": "no minimum, but the point to which the atoms were dragged", "energy_eV": -2.07, "lengths_Å": {"Zn141–O125": 2.22, "C143–Al138": 1.97, "Zn141–C143": 3.2, "O125–Al138": 1.83}, "other_bonds_since_the_reactants": "O80–Al136, O87–Al136, O95–Al136, O115–Zn141, O130–Zn141 and Al139–C149 formed"}]}, "structures": {"about": "Positions in Å of the reacting groups and the atoms that hold them, with the vacuum along +z. The slab is periodic in its plane, so two bonded atoms may be printed a cell apart. The minima and saddles are r²SCAN+rVV10's.", "the path's start": "Al104 10.76 2.05 11.50; Al111 8.14 1.52 11.78; O116 6.03 5.06 12.59; O117 11.39 -1.06 12.61; O123 5.14 2.68 12.61; O125 9.63 1.12 12.60; O129 8.62 -1.50 12.62; O130 7.68 3.12 12.57; Al138 9.88 -0.48 13.35; Al139 9.02 4.12 13.02; Zn141 6.14 3.54 14.05; C142 11.10 0.55 15.80; C143 9.94 -0.34 15.31; H144 11.12 0.68 16.89; H145 12.07 0.14 15.49; H146 11.04 1.56 15.35; H147 8.98 0.07 15.67; H148 10.03 -1.33 15.78; C149 8.63 3.84 15.37; C150 7.14 3.71 15.70; H151 9.01 2.97 14.80; H152 8.84 4.82 14.88; H153 9.30 3.88 16.24; H154 7.00 2.82 16.33; H155 6.82 4.57 16.29"}, "notes_on_the_results": {"doubts": ["Off the path, the search met a minimum at -2.31 eV in r²SCAN+rVV10, in which bonds have already changed (Zn141–C143 parted). So there may be an easier way, and no value counts from it.", "The path's start is a minimum at -2.46 eV in r²SCAN+rVV10, in which Zn141–C143 parted already. No saddle was located for that, and the path covers only the way on from there.", "Another proposed path, which might be lower, came to nothing in DFT. It reacted in another way first.", "One of the potential's lowest adsorbed complexes reacted as DFT relaxed it, by this step or another, so there may be a way with no barrier, or a deeper well before the saddle."]}, "run_times": ["search for the step's paths with the learned potential PET-MAD and D3(BJ) (155 atoms): 7,302 s on 16 vCPUs (AMD EPYC).", "first guesses at the step's saddles with the learned potential PET-MAD and D3(BJ) (155 atoms): 726 s on 16 vCPUs (AMD EPYC).", "searches for saddles and their ends with a learned potential, and not DFT, 3 runs (155 atoms): 51 to 193 s each on one shared H100.", "turning groups about their bonds, with no energies: 4 s on 4 vCPUs (AMD EPYC).", "relaxations with a learned potential, and not DFT, 2 runs (155 atoms): 71 to 72 s each on one shared H100.", "checks of the proposed structures with the learned potential PET-MAD and D3(BJ), 2 runs (155 atoms): 23 to 1,752 s each on 8 vCPUs (AMD EPYC).", "r²SCAN+rVV10 relaxation in VASP, with the learned potential PET-MAD choosing the steps, 9 runs (140 to 155 atoms): 566 to 1,635 s each on 32 vCPUs (AMD EPYC, Intel Xeon).", "r²SCAN+rVV10 single point in VASP, after a rough start in RPBE, 11 runs (140 to 155 atoms): 364 to 552 s each on 32 vCPUs (AMD EPYC, Intel Xeon).", "r²SCAN+rVV10 relaxation of a molecule in VASP, with the learned potential PET-MAD choosing the steps, 3 runs (15 atoms): 373 to 7,446 s each on 8 vCPUs (AMD EPYC).", "r²SCAN+rVV10 single point of a molecule in VASP, after a rough start in RPBE (15 atoms): 295 s on 8 vCPUs (AMD EPYC).", "r²SCAN+rVV10 search for saddles and their ends in VASP, with the learned potential PET-MAD choosing the steps (155 atoms): 36,011 s on 32 vCPUs (AMD EPYC).", "search for the lowest product with the learned potential PET-MAD and D3(BJ) (155 atoms): 727 s on 16 vCPUs (AMD EPYC).", "rev-vdW-DF2 single point in VASP, after a rough start in RPBE, 3 runs (140 to 155 atoms): 376 to 505 s each on 16 vCPUs (AMD EPYC, Intel Xeon).", "RPBE single point in VASP, after a rough start in RPBE, 3 runs (140 to 155 atoms): 307 to 318 s each on 16 vCPUs (AMD EPYC, Intel Xeon).", "HSE06-D3(BJ) single point in VASP, after a rough start in RPBE, 3 runs (140 to 155 atoms): 649 to 1,082 s each on 32 vCPUs (AMD EPYC).", "rev-vdW-DF2 single point of a molecule in VASP, after a rough start in RPBE (15 atoms): 184 s on 8 vCPUs (AMD EPYC).", "RPBE single point of a molecule in VASP, after a rough start in RPBE (15 atoms): 129 s on 8 vCPUs (AMD EPYC).", "HSE06-D3(BJ) single point of a molecule in VASP, after a rough start in RPBE (15 atoms): 168 s on 8 vCPUs (AMD EPYC).", "r²SCAN+rVV10 force constants by finite differences in VASP (15 atoms): 5,890 s on 8 vCPUs (Intel Xeon).", "r²SCAN+rVV10 force constants by finite differences in VASP, 2 runs (140 to 155 atoms): 4,856 to 7,966 s each on 32 vCPUs (AMD EPYC)."]}